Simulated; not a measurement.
{"formula": "VOF2", "space_group": "P1", "property": "refractive index and optical absorption", "method": {"name": "r²SCAN+U by independent particles, moved to HSE06's gap, without excitons, local fields, phonons or spin–orbit coupling", "program": "dft", "known_error": "We have no test on magnets, and in our tests on 54 other crystals with direct gaps over 1.2 eV, it missed the refractive index measured below the gap by 3% on average."}, "notes": ["The onsets share the error of HSE06's gap. In our tests on seven magnetic oxides of Ti or V, HSE06's gap was 0.9 to 2.2 eV wider than the measured one.", "Coordinates of k are in the reciprocal axes of the conventional cell.", "The remaining notes are on the crystal's structure and ground state.", "In our tests on five chlorides and bromides, the gap in r²SCAN with a U was up to 1.5 eV too narrow. We have tested no fluoride, whose gap may be several eV too narrow.", "r²SCAN+U can choose the wrong magnetic order, or give one to a crystal that really has none.", "A U can give moments to a compound with one d electron that really has none, as it does the metal SrVO₃, and VO₂, whose ions really pair."], "caution": "Some of these results are doubtful; see the notes after them.", "structure": {"cell": {"a": 5.095, "b": 5.305, "c": 11.574, "alpha": 100.88, "beta": 102.41, "gamma": 89.98}, "sites": [["V", "1a", 0, 0, 0], ["V", "1a", 0.1535, 0.1074, 0.3269], ["V", "1a", 0.333, 0.3304, 0.6684], ["V", "1a", 0.4857, 0.5057, 0.9936], ["V", "1a", 0.6562, 0.6468, 0.3332], ["V", "1a", 0.8189, 0.8352, 0.6609], ["O", "1a", 0.2581, 0.1921, 0.022], ["O", "1a", 0.3823, 0.8999, 0.3011], ["O", "1a", 0.5928, 0.5216, 0.6934], ["O", "1a", 0.6548, 0.7442, 0.9734], ["O", "1a", 0.908, 0.8548, 0.3536], ["O", "1a", 0.9842, 0.0745, 0.6392], ["F", "1a", 0.0621, 0.5691, 0.6233], ["F", "1a", 0.1841, 0.6952, 0.0374], ["F", "1a", 0.2712, 0.398, 0.8311], ["F", "1a", 0.3051, 0.205, 0.4981], ["F", "1a", 0.3279, 0.409, 0.3035], ["F", "1a", 0.5119, 0.0207, 0.7012], ["F", "1a", 0.6093, 0.7155, 0.4985], ["F", "1a", 0.6421, 0.5239, 0.163], ["F", "1a", 0.727, 0.2369, 0.9535], ["F", "1a", 0.8578, 0.3517, 0.3635], ["F", "1a", 0.944, 0.0681, 0.1633], ["F", "1a", 0.978, 0.8602, 0.8308]], "relaxed_in": "r²SCAN+U (U = 1 eV on V)", "starting_structure": "a calculated one from the Materials Project"}, "values": {"refractive_index_at_long_wavelengths": 1.83, "electronic_permittivity": 3.35, "refractive_index_at_589_nm": 1.88, "refractive_index_at_589_nm_by_polarisation": {"nearly perpendicular to the ab plane": 1.66, "at 44° from b": 1.81, "at 44° from a": 2.14}, "birefringence_at_long_wavelengths": 0.433, "birefringence_at_589_nm": 0.483, "abbe_number": 20, "onset_of_direct_absorption_at_1_per_μm_eV": 3.6, "onset_above_band_gap_eV": 0.64, "onset_of_direct_absorption_at_10_per_μm_eV": 3.81, "direct_absorption_at_589_nm_per_μm": 0, "efficiency_of_an_ideal_solar_cell_0.5_μm_thick_by_direct_absorption_percent": 2.0}, "ground_state": {"method": "r²SCAN+U", "program": "dft", "energy_above_hull_meV_per_atom": 21, "magnetic_order": "ferrimagnetic", "kind_of_order_is_decided_in_this_method": false}, "notes_on_the_results": {"notes": ["Every transition is moved up by 1.65 eV, which makes the least direct gap 2.99 eV, as in HSE06. The band gap in HSE06 is 2.96 eV, and without phonons nothing is absorbed between the two.", "The transition across r²SCAN+U's least direct gap, at a point near k = (0.01, 0.17, 0.35), is forbidden or nearly so: its Kane energy 2|p|²/m is under 0.01 eV. No transition at that point up to 3.0 eV higher has a mean Kane energy of 1 eV.", "Direct absorption that is under 1 per μm, but can still matter in a thick piece, begins at the least direct gap of 2.99 eV.", "Some polarisation reaches 1 per μm at 3.26 eV, and at 3.71 eV all of them do, a spread of 0.44 eV. The first polarisation lies at 9° from a and the last at 23° from c, 82° apart. In between, the strongest absorption falls back to 1.2 per μm, at 3.58 eV.", "Up to 10 eV, the mean ε₂, smoothed by 0.1 eV, has peaks of 1.7 at 3.9 eV, 0.62 at 4.8 eV, 6.0 at 6.5 eV and 4.2 at 7.6 eV.", "Sunlight (AM1.5G) offers 2.1 mA/cm² above the band gap of 2.96 eV, of which a film 500 nm thick on a mirror, with no reflection at its front, absorbs 0.8. With only the radiative loss of a perfect absorber with that gap, a film's efficiency would be 2.0%. That is as uncertain as the absorption near the edge.", "The shift exceeds the gap that it corrects, so the strength of the absorption near the edge is uncertain. Where that absorption is strong, the index is uncertain too, even at long wavelengths. In a magnet one shift for all transitions is crude, and those within an ion's own shell, which colour many such crystals, are missing.", "The remaining notes are on the crystal's structure and ground state.", "The crystal lies 21 meV per atom above another structure of this formula, one from our own calculations in space group Cc.", "The magnetic order is undecided, since the lowest states are too close to rank with confidence."]}, "run_times": {"this_property": ["HSE06 single point with band energies (24 atoms, 32 k-points, bands at 6 k-points, spin-polarised): 2.9 min on 16 vCPUs (Intel Xeon).", "r²SCAN+U single point with independent-particle optics (24 atoms, 192 k-points, 197 bands, k·p interpolation between the k-points, spin-polarised): 8.5 min on 16 vCPUs (Intel Xeon).", "r²SCAN+U single point with independent-particle optics (24 atoms, 192 k-points, 1 k-point for the optics, 61 empty bands, spin-polarised): 6.0 min on 16 vCPUs (Intel Xeon).", "Together these used 4.6 vCPU-hours."]}}